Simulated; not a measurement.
{"capacitor": "A film of wurtzite ZnO (0001), 8 cation planes thick, at the polar bulk's lattice, between Zr(0001) electrodes", "model": "It's a periodic stack at 0 K, which starts as one domain with abrupt, coherent interfaces, though the search may move their outermost anions. One slab of the electrode joins the film's top to the next image's bottom, which shorts the capacitor. The cell's area is 9.0 Å², each plane has 1 of the film's cations, and the electrodes are strained onto it. Unless a change is named, the film starts stoichiometric, in whole bilayers. Polarisation is counted from the flat, layered form's, so it points to the metal-polar face.", "method": "Plane-wave PAW DFT in VASP 6.6.1 at 520 eV, with 14 irreducible k-points, Gaussian smearing of 0.15 eV and no spin. For each face the learned potential PET-MAD proposed structures, from a basin-hopping search of the registry and the outermost atoms' places, at one orientation of the electrode. Where it found several low ones, they were ranked by three DFT steps each, in a film of 6 cation planes whose middle was held as in the bulk. The whole stack's atoms and its third cell vector were then relaxed in r²SCAN+rVV10, with PET-MAD proposing the steps. Every other method is a single point on that structure. A barrier is the distance from the Fermi level to the film's band edge, extrapolated to its outermost cations along the straight line of the electrostatic potential at its middle's atoms, whose slope is the field. In a polar (001) fluorite that line is fitted with a tail from each face, which falls to 31% a plane, so its field is the one that the middle would have without the faces' distortions. r²SCAN+rVV10's edges are those of a crystal that repeats the film's middle, on a Γ-centred mesh and without spin–orbit coupling. Each other method's edges are those, moved by its difference from r²SCAN+rVV10 in the bulk. r²SCAN+rVV10, PBEsol, LDA and RPBE, whose gaps are too small, are each self-consistent in the whole stack. The values with HSE06's edges keep r²SCAN+rVV10's potential and Fermi level in the stack. The polarisation is the Berry phase of the crystal that repeats the middle, and the displacement field adds the electrons' response to the film's field, by PBEsol's optical permittivity. A layer's offset is null where it lacks a fifth or more of the bulk's anions. A contact is a pair within 1.2 times the sum of its covalent radii, and isn't a bond where anions lie between two metals.", "known_errors": "These ideal interfaces miss our marks against measured ones, which are rough, oxidised and full of defects. Our 52 barriers with HSE06's edges are a mean of 0.6 eV (28%) off, counting three that we couldn't calculate as wholly wrong, and their changes between electrodes 0.47 eV (94%), with 71% of signs right. In GaN the Fermi level always came out too near the valence band, by up to 1.2 eV. In our own tests, HSE06 in the whole stack differed from its edges alone by a mean of 0.15 eV, and by up to 0.7 (25%). An electrode twice as thick moved two stacks' barriers by up to 0.07 eV (3%), and Quantum ESPRESSO matched VASP's PBEsol barriers to a mean of 0.01 eV (under 1%). The barriers' changes on switching also miss our mark. Eight are a mean of 0.7 eV (130%) from measured ones, which is worse than guessing no change. SrRuO₃'s screening length on BaTiO₃ is 2.1 and 3.4 times two measured ones. An electrode twice as thick moved two stacks' changes by 0.05 eV (14 and 10%). Faces of nearly the same energy can have very different barriers, and the search can miss a lower one. Between HfO₂, Hf₀.₅Zr₀.₅O₂ and ZrO₂ on one electrode, beyond the usual shift between those films, 30% of the barriers differed by over 0.25 eV (14% of their mean), and the worst by 2.5 eV, which can reverse the change on switching. So such a difference may come from the face that was found, and not from the film or electrode.", "numerical_checks": "The relaxation took 7 DFT points, and left a largest force of 0.025 eV/Å. A single point with spin ended with moments of up to 0.18 µB, on Zr, and an energy 0.013 eV a cell lower. A finer k-mesh moves PBEsol's barriers by up to 0.055 eV (7.7% of its gap), and the voltage across the film from -0.031 to 0.052 V (by 265%). Spin moves r²SCAN+rVV10's barriers by up to 0.014 eV (1.2% of its gap), and the voltage across the film from -0.090 to -0.100 V (by 11%).", "doubts": ["Some of these results are doubtful; see the notes after them."], "the_film's_bulk": {"lattice": "stress-free", "atoms_in_its_cell": 4, "that_cell's_r²SCAN+rVV10_edges_A": [3.227, 3.227, 5.199], "angles_deg": [90.0, 90.0, 120.0], "gaps_eV": {"r²SCAN+rVV10": 1.19, "PBEsol": 0.71, "LDA": 0.76, "RPBE": 0.91, "HSE06": 2.55}, "the_polar_phase's_r²SCAN+rVV10_polarisation_across_the_film_uC_per_cm2": 85.2, "its_PBEsol_optical_permittivity": 4.97}, "the_electrodes": {"crystal": "hcp Zr", "face": "Zr(0001)", "r²SCAN+rVV10_bulk_a_b_c_A": [3.236, 3.236, 5.14], "principal_strains_to_fit_the_film_percent": [-0.3, -0.3], "atomic_planes": 4, "atoms_in_its_first_plane": {"Zr": 1}}, "on_switching": {"about": "The downward state is the upward one inverted. Each polarity has its own lowest interfaces, so these include any change in their bonding or registry, which a real electrode may not follow. The effective screening length is ε₀ times the barrier's change over the displacement field's, and is negative where that bonding outweighs the imperfect screening.", "either_electrode": {"electron_barrier_with_the_polarisation_pointing_away_less_towards_it_eV": {"r²SCAN+rVV10": 0.09, "PBEsol": 0.03, "LDA": 0.02, "RPBE": 0.07, "the_methods_agree_in_sign": "too close to tell", "PBEsol_on_a_finer_k-mesh": -0.05, "r²SCAN+rVV10_with_spin": 0.1}, "r²SCAN+rVV10_effective_screening_length_A": 0.005}}, "polarised_upwards": {"outcome": "It stays polar, with 100% of the bulk's polarisation across its middle.", "between_the_outermost_cation_planes_A": 17.64, "barriers_at_the_bottom_and_top_eV": {"HSE06's edges on r²SCAN+rVV10's line-up": {"for_electrons": [0.26, 0.17], "for_holes": [2.29, 2.38]}, "r²SCAN+rVV10": {"for_electrons": [-0.18, -0.27], "for_holes": [1.37, 1.46]}, "PBEsol": {"for_electrons": [-0.45, -0.48], "for_holes": [1.16, 1.19]}, "LDA": {"for_electrons": [-0.42, -0.45], "for_holes": [1.18, 1.2]}, "RPBE": {"for_electrons": [-0.29, -0.36], "for_holes": [1.21, 1.28]}, "PBEsol_on_a_finer_k-mesh": {"for_electrons": [-0.5, -0.45], "for_holes": [1.21, 1.16]}, "r²SCAN+rVV10_with_spin": {"for_electrons": [-0.19, -0.29], "for_holes": [1.37, 1.47]}}, "upward_field_in_the_film_MV_per_cm": {"r²SCAN+rVV10": -0.5, "PBEsol": -0.2, "LDA": -0.1, "RPBE": -0.4}, "r²SCAN+rVV10_in_the_middle": {"upward_polarisation_of_its_structure_at_no_field_uC_per_cm2": 84.9, "upward_displacement_field_uC_per_cm2": 84.6, "strain_across_the_film_percent": -0.1}, "r²SCAN+rVV10_cation_planes_from_the_bottom": {"height_A": [0.0, 2.61, 5.21, 7.81, 10.4, 13.0, 15.71, 17.64], "cations'_offset_above_their_layer's_anions_A": [3.09, 0.61, 0.63, 0.62, 0.62, 0.62, 0.73, -3.47], "that_offset_in_the_bulk_A": [0.63, 0.63, 0.63, 0.63, 0.63, 0.63, 0.63, 0.63], "states_at_the_Fermi_level_per_eV_and_cation": [0.089, 0.0048, 0.001, 0.0019, 0.0056, 0.022, 0.088, 0.13], "cations'_mean_Bader_charge_e": [0.3, 1.26, 1.27, 1.27, 1.26, 1.27, 0.84, -0.45]}, "r²SCAN+rVV10_interfaces": {"bottom": {"outermost_cations_to_the_electrode's_first_plane_A": 3.94, "that_plane's_buckling_A": 0.0, "outermost_non-metals'_heights_beyond_those_cations_A": {"O": [3.09]}, "contacts_from_the_film_to_the_electrode": [{"pair": "O–Zr", "per_nm2": 33.3, "shortest_and_mean_A": [2.03, 2.05]}], "this_face_has_reacted": "The electrode took 1 of the film's O in each cell, against 1 of its cations in a plane.", "Bader_charge_of_the_electrode's_nearer_half_e_per_nm2": 15.84, "outermost_non-metals'_mean_Bader_charges_e": {"O": -1.34}, "search": "PET-MAD relaxed 192 structures, and DFT tried 2. In J/m² over the chosen one they had 0.00, 0.01 in r²SCAN+rVV10, roughly, and 0.00, 0.04 on PET-MAD."}, "top": {"outermost_cations_to_the_electrode's_first_plane_A": 2.11, "that_plane's_buckling_A": 0.0, "outermost_non-metals'_heights_beyond_those_cations_A": {"O": [3.47]}, "contacts_from_the_film_to_the_electrode": [{"pair": "O–Zr", "per_nm2": 66.5, "shortest_and_mean_A": [2.29, 2.3]}, {"pair": "Zn–Zr", "per_nm2": 33.3, "shortest_and_mean_A": [2.81, 2.82]}], "this_face_has_reacted": "The electrode took 1 of the film's O in each cell, against 1 of its cations in a plane.", "Bader_charge_of_the_electrode's_nearer_half_e_per_nm2": 21.98, "outermost_non-metals'_mean_Bader_charges_e": {"O": -1.51}, "search": "PET-MAD relaxed 192 structures, and DFT tried 2. In J/m² over the chosen one they had 0.00, 0.38 in r²SCAN+rVV10, roughly, and 0.00, 0.22 on PET-MAD."}}, "r²SCAN+rVV10_structure": {"formula": "Zn8O8Zr4", "cell_A": [[3.227, 0.0, 0.0], [-1.614, 2.795, 0.0], [-1.468, 0.996, 31.708]], "atoms_x_y_z_A": "Zr -0.16 1.81 -6.71; Zr 3.11 0.10 -3.94; O 1.50 1.05 -3.09; Zn 3.21 0.02 0.00; O 3.21 0.00 2.00; Zn 1.59 0.93 2.61; O 1.61 0.93 4.59; Zn 1.61 2.79 5.21; O 0.00 0.01 7.19; Zn 1.61 0.94 7.81; O 1.61 0.97 9.78; Zn -0.01 0.04 10.40; O 0.00 0.03 12.38; Zn 1.61 0.96 13.00; O 1.61 0.96 14.98; Zn -0.01 0.02 15.71; Zn 1.59 0.96 17.64; Zr 3.21 0.02 19.75; O -0.02 1.88 21.10; Zr 1.60 0.95 22.44"}}, "notes_on_the_results": {"doubts": ["In this stack, the bottom face reacted in the search and isn't abrupt, as the electrode took 1 of the film's O in each cell, against 1 of its cations in a plane.", "In this stack, the top face reacted in the search and isn't abrupt, as the electrode took 1 of the film's O in each cell, against 1 of its cations in a plane.", "In this stack, a finer k-mesh moves PBEsol's barriers by up to 0.055 eV (7.7% of its gap), and the voltage across the film from -0.031 to 0.052 V (by 265%).", "In this stack, in r²SCAN+rVV10 a band edge at a face is within 0.3 eV of the Fermi level or past it, so carriers may spill into the film and screen it more than they would with the true gap."]}, "run_times": ["r²SCAN+rVV10 relaxation of the film's bulk crystal in VASP (4 atoms): 208 s on 32 vCPUs (AMD EPYC).", "r²SCAN+rVV10, PBEsol, LDA, RPBE, TASK band edges of the film's bulk crystal in VASP (4 atoms): 60 s on 32 vCPUs (AMD EPYC).", "HSE06 band edges of the film's bulk crystal in VASP (4 atoms): 144 s on 32 vCPUs (AMD EPYC).", "r²SCAN+rVV10 Berry phases and PBEsol optical permittivity of the film's bulk crystal in VASP (4 atoms): 251 s on 32 vCPUs (AMD EPYC).", "r²SCAN+rVV10 relaxation of an electrode's bulk crystal in VASP (2 atoms): 716 s on 16 vCPUs (AMD EPYC).", "search for an interface's structure with the learned potential PET-MAD, 2 runs (12 atoms): 62 to 69 s each on 32 vCPUs (AMD EPYC).", "first relaxation of a capacitor with the learned potential PET-MAD, 4 runs (16 to 20 atoms): 10 to 17 s each on 8 vCPUs (AMD EPYC).", "r²SCAN+rVV10 relaxation of a capacitor in VASP, with steps from PET-MAD, 4 runs (16 to 20 atoms): 382 to 1,123 s each on 32 vCPUs (AMD EPYC).", "r²SCAN+rVV10 single point of a capacitor in VASP, with Bader charges by critic2 (20 atoms): 183 s on 32 vCPUs (Intel Xeon).", "PBEsol, LDA, RPBE single points of a capacitor in VASP (20 atoms): 140 s on 32 vCPUs (AMD EPYC).", "PBEsol single point of a capacitor in VASP (20 atoms): 137 s on 32 vCPUs (AMD EPYC).", "r²SCAN+rVV10 single point of a capacitor with spin in VASP (20 atoms): 404 s on 32 vCPUs (AMD EPYC).", "r²SCAN+rVV10 band edges and Berry phase of a crystal that repeats the film's middle in VASP (4 atoms): 46 s on 32 vCPUs (AMD EPYC)."]}